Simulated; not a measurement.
{"formula": "GaPCl", "space_group": "R-3m", "property": "relaxed structure and formation energy", "method": {"name": "r²SCAN+rVV10", "program": "dft", "known_error": "On layered crystals in our tests, it missed measured formation enthalpies by 0.08 eV per atom and volumes by 1.9% on average. Its competing phases and elements may have used any of our builds. Put on one zero, their energies agreed within 0.13 meV per atom in nine of ten, but about one magnetic run in fifty ended in another state."}, "notes": ["The hull is built from a list of measured and predicted phases of these elements, in the same method. Most of those were relaxed by a learned potential and then loosely by DFT, which in a few left the potential's cell as it was.", "The formation energy is relative to α-Ga, black P (measured enthalpies usually start from red P or else from white P, which lies higher) and Cl₂ molecules.", "Our list of phases has no other structure of this formula, so none was compared.", "The gap in r²SCAN+rVV10 is typically 20 to 30% too narrow, by our tests."], "values": {"formation_energy_eV_per_atom": -0.8, "energy_above_hull_meV_per_atom": 36, "cohesive_energy_eV_per_atom": 3.43, "band_gap_eV": 1.22, "gap_is_direct": true, "least_direct_gap_eV": 1.22, "density_g_per_cm3": 3.19, "volume_Å3_per_atom": 23.59, "magnetic_order": "none", "dimensions_of_bonding": 2, "is_polar": false, "nearest_neighbours_Å": {"Ga–Cl": 2.12, "P–P": 2.2}, "neighbours": {"Ga": "1 Cl at 2.12 Å and 3 P at 2.38 Å [GaClP₃ tetrahedron]", "P": "1 P at 2.20 Å and 3 Ga at 2.38 Å", "Cl": "1 Ga at 2.12 Å"}, "shortest_distances_of_other_pairs_Å": {"Ga–Ga": 3.88}, "lowest_mixture_of_other_formulas": [{"formula": "GaP", "space_group": "F-43m", "share_of_atoms": 0.444, "formation_energy_eV_per_atom": -0.515, "structure_is_from": "the Materials Project"}, {"formula": "GaCl3", "space_group": "P2_1/c", "share_of_atoms": 0.444, "formation_energy_eV_per_atom": -1.366, "structure_is_by_analogy": true}, {"formula": "P", "share_of_atoms": 0.111}], "energy_above_that_mixture_meV_per_atom": 36}, "structure": {"cell": {"a": 3.881, "c": 32.552}, "sites": [["Ga", "6c", 0, 0, 0.2248], ["P", "6c", 0, 0, 0.4662], ["Cl", "6c", 0, 0, 0.2901]], "relaxed_in": "r²SCAN+rVV10", "before_relaxation": {"source": "a calculated one from the Alexandria database", "space_group": "C2/m", "cell": {"a": 6.84, "b": 3.949, "c": 11.729, "beta": 99.91}, "sites": [["Ga", "4i", 0.215, 0, 0.1647], ["P", "4i", 0.472, 0, 0.9043], ["Cl", "4i", 0.2703, 0, 0.3501]]}}, "notes_on_the_results": {"notes": ["DFT reaches this structure both by itself and after a learned potential has taken the relaxation's first steps. No distortion of lower symmetry was looked for, except any that an order of spins or orbitals brings, so the crystal may be unstable against one.", "The crystal's relaxation began in space group C2/m with 6 atoms in the primitive cell, and ended within 0.03 Å of the higher symmetry of space group R-3m.", "Through its 3 P and 1 Cl, Ga shares corners with 6 Ga (Ga–P–Ga 109°).", "The strongest bonds, judged by their lengths, form layers, and the shortest contact between those is Cl–Cl at 3.60 Å.", "The GaCl₃ in the mixture lies 5 meV per atom below a measured form, which is in space group C2/m (COD 8103997).", "No moments survive from a start with parallel spins.", "The band gap is direct, at the zone-boundary point k = (0, 0, 1.5). Here k is in the reciprocal axes of the conventional cell."]}, "run_times": {"relaxation_and_ground_state": ["The learned potential PET-MAD, first guess at the structure, which DFT may not use (6 atoms): 12 s on 4 vCPUs (AMD EPYC).", "r²SCAN+rVV10 single point, 2 runs (6 atoms, spin-polarised): 11 s (64 k-points) and 11 s (72 k-points) on 4 vCPUs (Intel Xeon).", "r²SCAN+rVV10 relaxation, 3 runs (6 atoms): from 12 s (50 k-points, 6 steps) to 17 s (64 k-points, 8 steps) on 4 vCPUs (Intel Xeon), summing to 43 s.", "r²SCAN+rVV10 relaxation (6 atoms, 300 k-points, 5 steps): 11 s on 16 vCPUs (Intel Xeon).", "r²SCAN+rVV10 single point with band energies, 2 runs (6 atoms, 72 k-points): 6 s (bands at 18 k-points) and 17 s (bands at 137 k-points) on 4 vCPUs (Intel Xeon).", "Together these used 9.6 vCPU-minutes."]}}